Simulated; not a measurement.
{"fragment": "Al(C2H5)3", "formula": "AlC6H15", "face": "η₂-CuAl(001)", "about": "Part of a network of reactions for the thermal atomic layer deposition of CuAl on itself. The slab was cut from the crystal at rev-vdW-DF2's lattice (a = 12.064, b = 4.085, c = 6.914 Å), and is 11.3 Å thick, with its lowest 70% of atoms held and Al and Cu outermost. That cell is monoclinic, with β = 124.9°. In rev-vdW-DF2 it had the lowest surface energy of 43 endings of 6 low-index faces that aren't polar, each in its smallest cell, at chemical potentials midway between those of the film's equilibria with its two neighbouring solids. In rev-vdW-DF2's tests of this slab with Cl, CO and an adatom, a finer k-mesh than the energies' moved an energy of adsorption by up to 0.02 eV (1.6%), a wider cell (where the site was the same) by 0.01 eV (1.1%), and more held layers by 0.05 eV (3.6%), where the percentages are of those energies' mean size. The film is taken to be this form of the crystal, though it may grow in another, or be amorphous.", "method": "Plane-wave PAW DFT. rev-vdW-DF2 made the structures and vibrations, from starts that learned potentials proposed, and r²SCAN+rVV10, optB88-vdW and RPBE are single points on those structures. optB88-vdW is close kin to rev-vdW-DF2, so their agreement shows little, and RPBE has no dispersion, so it binds large fragments too weakly. A star marks what is adsorbed. Each fragment is alone in its cell on a clean face, where a film that grows is crowded and rough. Energies are electronic, with no zero-point energy unless they say so. The slab is Al60Cu55, with its lowest 80 atoms held, in a cell of 1.23 nm² by 30 Å, with a dipole correction. Its k-mesh is 2×2 shifted for structures and 3×3 shifted for energies, which are extrapolated from a Gaussian smearing of 0.2 eV. Each energy had a search for lower electronic states. rev-vdW-DF2's also tested for a magnet, and the other methods have spin only where it found one. Free molecules and solids were relaxed in rev-vdW-DF2 too, in cells and meshes of their own, and each method has one cutoff for them and the slab. Atoms count as bonded within 1.22 times the sum of their covalent radii plus 0.1 Å, and hollows of different stacking aren't told apart. Wavenumbers are with the slab held still, so by the reduced mass the stretch of a bond to one of its atoms is too low, by up to about half where that atom is much the lighter.", "search": "The learned potential PET-MAD relaxed 112 starts, which were made by bringing the free molecule down onto the face, and as that could put its centre on the slab, 72 more that were docked. It then tried 96 changes to the lowest. Another learned potential relaxed 144 more starts. DFT relaxed 5 of the proposed structures.", "known_errors": ["Against 9 binding energies of H, O and small molecules on Ru, Rh and Ir, derived from measurements, the mean absolute error was 0.33 eV (29% of the mean size) in rev-vdW-DF2, 0.49 (43%) in r²SCAN+rVV10, 0.33 (29%) in optB88-vdW and 0.29 (25%) in RPBE. In rev-vdW-DF2, all of them were too strong. RPBE's error is mostly that of NH₃ and two alkanes, which it binds too weakly or not at all. In rev-vdW-DF2, 7 differences between them of over 0.2 eV (0.61 on average) were 25% off, and 100% had the right sign. So rev-vdW-DF2 missed our pass mark (0.2 eV and 25%, with differences under 50% off and 85% right in sign). Trends between faces are barely tested. No measured case had a halogen, a precursor or a large ligand, or was on Mo or a compound.", "In all 26 whole reactions that were checked against tabulated enthalpies (of metal halides, carbonyls and RuO₄), all four methods put the way from the gaseous precursor to the film too far uphill, by a mean 1.6 to 1.9 eV a molecule (47% to 57% of the mean size). Their spread doesn't show this error, and how it's shared among the steps is unknown.", "A random 75 early fragments were searched again, about three times as hard and from another seed. In rev-vdW-DF2 that found a state over 0.1 eV lower (3% of a mean formation energy) in 6 of them, by at most 0.8 eV. The larger ones among them had had about 50 to 65 starts on PET-MAD, where later ones have 112."], "first_starts_that_became_something_else_on_PET-MAD": {"Al(C2H5)2* + C2H5*": 2}, "adsorption_energy_eV": {"reaction": "Al(C2H5)3(g) → Al(C2H5)3*", "rev-vdW-DF2": -1.5, "r²SCAN+rVV10": -1.74, "optB88-vdW": -1.55, "RPBE": -0.22, "range": "1.52 eV, 121% of their mean size (0.24 eV without RPBE)", "signs": "agree"}, "formation_energy_eV": {"reaction": "Al(solid) + 6 CH4(g) → Al(C2H5)3* + 4.5 H2(g)", "rev-vdW-DF2": 2.9, "r²SCAN+rVV10": 3.14, "optB88-vdW": 2.64, "RPBE": 4.74, "range": "2.10 eV, 63% of their mean size (0.50 eV without RPBE)", "signs": "agree"}, "desorption": {"about": "Whole, by detailed balance with an ideal gas, assuming that every collision sticks with no barrier, on 15 sites a nm². It may react sooner. The adsorbate's atoms vibrate harmonically on a rigid slab, with imaginary modes and those under 50 cm⁻¹ raised to that, which understates the entropy of what is loosely bound.", "°C": [200, 300, 400], "rev-vdW-DF2_zero_point_change_on_adsorbing_eV": 0.01, "free_energy_of_adsorption_at_10_Pa_eV": {"rev-vdW-DF2": [-0.06, 0.23, 0.52], "r²SCAN+rVV10": [-0.29, 0.0, 0.29], "optB88-vdW": [-0.11, 0.18, 0.47]}, "log10_rate_constant_per_s": {"rev-vdW-DF2": [3.3, 5.9, 7.7], "r²SCAN+rVV10": [0.7, 3.8, 5.9], "optB88-vdW": [2.7, 5.4, 7.3], "range": [2.6, 2.1, 1.8]}, "unbound_at_this_structure_or_too_weakly_bound_for_a_rate_in": ["RPBE"]}, "in_rev-vdW-DF2": {"bonded": "Al to 2 Al and 1 Cu; C to 1 Al (×2)", "bonds_to_the_slab_Å": {"Al1–Cu(s)": [2.38], "Al1–Al(s)": [2.76, 2.77], "C2–Al(s)": [2.14], "C9–Al(s)": [2.39]}, "own_bonds_Å": {"Al1–C2": 2.35, "C2–C5": 1.54, "Al1–C9": 2.11, "C9–C12": 1.54, "Al1–C16": 1.99, "C16–C19": 1.53}, "bader_charge_e": -0.3, "bader_charges_e": {"Al1": 2.08, "C2": -0.8, "C5": 0.03, "C9": -0.79, "C12": 0.03, "C16": -0.63, "C19": 0.03}, "work_function_eV": {"clean": 4.09, "with_it": 3.73}, "d_band_centre_of_the_bonded_atoms_when_clean_eV": -3.45, "largest_move_of_a_slab_atom_Å": 0.31, "wavenumbers_cm-1": "46 56 61 66 97 102 117 134 149 156 166 183 202 212 232 258 285 298 366 435 474 496 577 606 862 879 902 933 942 951 975 979 989 1162 1164 1176 1194 1200 1217 1354 1362 1364 1380 1387 1396 1438 1439 1441 1446 1448 1450 2781 2842 2875 2894 2906 2912 2922 2930 2941 2962 2965 2974 2980 3011 3017", "poses_and_their_eV_above_it_on_the_structures_mesh": [["Al to 2 Al and 1 Cu; C to 1 Al (×2)", 0.0], ["Al to 2 Al and 1 Cu; C to 1 Al", 0.02]], "structure_Å": "Al1 0.00 0.00 2.05; C2 2.33 0.19 2.29; H3 1.73 0.87 2.94; H4 3.06 0.93 1.90; C5 3.04 -0.83 3.20; H6 3.78 -1.41 2.63; H7 2.33 -1.55 3.63; H8 3.57 -0.34 4.03; C9 -0.74 1.94 2.41; H10 0.19 2.31 2.89; H11 -0.89 2.79 1.70; C12 -1.91 1.95 3.41; H13 -1.68 1.34 4.30; H14 -2.14 2.97 3.75; H15 -2.83 1.54 2.96; C16 -0.46 -1.17 3.59; H17 -1.51 -0.95 3.85; H18 0.13 -0.87 4.48; C19 -0.31 -2.68 3.34; H20 -0.58 -3.28 4.22; H21 -0.97 -3.01 2.51; H22 0.72 -2.97 3.06; Cu(s) -0.40 -0.80 -0.16; Al(s) 2.07 -0.53 0.30; Al(s) -1.37 1.46 0.15"}, "doubts": ["Some of these results are doubtful; see the notes after them."], "notes_on_the_results": {"doubts": ["In DFT 1 of its 5 starts didn't stay whole, and the lowest of those became Al(C2H5)2* + C2H5*, so this minimum may be a high and short-lived one, whose energy is no guide to how strongly the face binds it."]}, "run_times": ["a search for a fragment's poses with the learned potential PET-MAD (137 atoms): 5,011 s on 16 vCPUs (Intel Xeon).", "relaxations with a learned potential, and not DFT (137 atoms): 51 s on one shared H100.", "rev-vdW-DF2 relaxation of a slab, 6 runs (115 to 137 atoms): 109 to 1,233 s each on 16 vCPUs (AMD EPYC, Intel Xeon).", "rev-vdW-DF2 single point on a slab, with a search for lower electronic states, 4 runs (115 to 137 atoms): 36 to 1,265 s each on 16 vCPUs (AMD EPYC, Intel Xeon).", "r²SCAN+rVV10 single point on a slab, with a search for lower electronic states, 2 runs (115 to 137 atoms): 228 to 443 s each on 16 vCPUs (AMD EPYC, Intel Xeon).", "optB88-vdW single point on a slab, with a search for lower electronic states, 2 runs (115 to 137 atoms): 135 to 138 s each on 16 vCPUs (Intel Xeon).", "RPBE single point on a slab, with a search for lower electronic states, 2 runs (115 to 137 atoms): 85 to 109 s each on 16 vCPUs (AMD EPYC, Intel Xeon).", "rev-vdW-DF2 force constants of an adsorbate by finite differences in the DFT code, 4 runs (137 atoms): 729 to 1,766 s each on 16 vCPUs (AMD EPYC, Intel Xeon)."]}